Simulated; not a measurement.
{"formula": "Pt3AuZn2", "space_group": "P4/mmm", "property": "orbital make-up of the electronic states", "method": {"name": "r²SCAN, with Löwdin's projections of the states", "program": "our DFT code", "known_error": "In our tests on 61 crystals, our DFT code and VASP agreed within 0.05 eV on a centre and 1 point on a share nine times in ten, but another choice of orbitals often changes a share by 10 to 60% of itself, and typically moves a centre by 0.1 eV, or by 0.3 for an early metal's d and 0.7 for a metal's p."}, "notes": ["Our DFT code projects the states on free atoms' orbitals, made orthogonal by Löwdin's method, and our own script averages over energy, so counts and shares are approximate.", "A shell's centre is the mean energy of the middle 80% of its filled states, over all its element's atoms, and its marks are the means around their 10% and 90% points. Its count includes its share of the bonds, so a formally empty shell has one too.", "In our tests against measurement (in arXiv:1505.05245 and arXiv:2007.11150), r²SCAN put the d states of Zn and Cd 1.6 to 3.2 eV too high.", "Energies are from the Fermi level, and states are counted down to −12 eV, or −17 for Zn 3d. A shell may have gaps between its marks, so its centre is a mean and needn't be a level. Weight in a distant band can pull a mark far out, and the centre too.", "Densities of states are of both spins, and are converged to about 5%, except beside narrow peaks and in dips. Those at the Fermi level are averaged over about 0.1 eV, so beside a steep edge they take in its tail.", "These states are calculated without spin–orbit coupling, which would split Au 5d and Pt 5d."], "caution": "Some of these results are doubtful; see the notes after them.", "structure": {"cell": {"a": 2.861, "c": 10.914}, "sites": [["Pt", "1a", 0, 0, 0], ["Pt", "2g", 0, 0, 0.312], ["Au", "1d", 0.5, 0.5, 0.5], ["Zn", "2h", 0.5, 0.5, 0.1592]], "relaxed_in": "r²SCAN", "starting_structure": "a calculated one from the Alexandria database"}, "values": {"filled_shells": {"Pt 5d": {"electrons_per_atom": 9.3, "centre_eV": -3.01, "lower_mark_eV": -5.8, "upper_mark_eV": -1.1}, "Au 5d": {"electrons_per_atom": 9.7, "centre_eV": -4.14, "lower_mark_eV": -6.0, "upper_mark_eV": -1.5}, "Zn 3d": {"electrons_per_atom": 10.0, "centre_eV": -7.25, "lower_mark_eV": -7.7, "upper_mark_eV": -6.1}}, "states_at_the_fermi_level_per_eV_per_atom": 0.3, "mean_states_per_eV_per_atom_in_ranges_from_the_fermi_level": {"−1.5 to 0 eV": 0.79, "−0.3 to 0 eV": 0.34, "0 to 0.3 eV": 0.28, "0 to 1.5 eV": 0.24}, "shares_at_the_fermi_level_percent": {"Pt 5d": 47, "Au 5d": 9, "Zn 3d": 1, "the rest": 43}, "states_at_the_fermi_level_per_eV_per_atom_of_its_element": {"Pt 5d": 0.28, "Au 5d": 0.17, "Zn 3d": 0.01}}, "ground_state": {"method": "r²SCAN", "program": "our DFT code", "energy_above_hull_meV_per_atom": 21, "magnetic_order": "none"}, "notes_on_the_results": {"notes": ["Within 1.5 eV of the Fermi level the density of states, per eV and atom and averaged over about 0.1 eV, is highest (1.34) at −1.05 eV. Within 1.5 eV of the Fermi level it is lowest (0.20) at +0.80 eV.", "The rest of the states lies in shells that aren't named, such as most elements' outer s, or in no orbital, as between the atoms. At the Fermi level it is so large that the named shells are a poor description. Most metals' empty p shells aren't projected on, so their neighbours' counts and shares take in part of that weight."]}, "run_times": {"this_property": ["Our DFT code, r²SCAN single point with density of states (6 atoms, 576 k-points, 3,174-point k-mesh for the density of states): 27 s on 4 vCPUs (AMD EPYC)."]}}